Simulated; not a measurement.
{"formula": "CrFe2CoP2", "space_group": "Pmc2_1", "property": "relaxed structure and formation energy", "method": {"name": "r²SCAN", "program": "dft", "known_error": "On magnetic metals in our tests, it missed measured formation enthalpies by 0.08 eV per atom and volumes by 2% on average. Its competing phases and elements may have used any of our builds. Put on one zero, their energies agreed within 0.13 meV per atom in nine of ten, but about one magnetic run in fifty ended in another state."}, "notes": ["A learned potential took the relaxation's first steps, and DFT finished it. No distortion of lower symmetry was looked for, except any that an order of spins or orbitals brings, so the crystal may be unstable against one.", "The hull is built from a list of measured and predicted phases of these elements, in the same method. Most of those were relaxed by a learned potential and then loosely by DFT, which in a few left the potential's cell as it was.", "In our tests the cohesive energies of 22 transition metals missed by 0.4 eV per atom on average, and a compound carries its elements' errors in proportion.", "The states at the Fermi level are averaged over about 0.1 eV.", "A label such as Fe1 counts that element's sites, in the structure's order.", "Our list of phases has no other structure of this formula, so none was compared.", "r²SCAN puts the magnetic metals Cr, Fe and Co too low in energy beside many of their compounds, so one that has been made can seem unstable, most of all where that element is among its competing phases. In our tests, the formation energies of CoSb, Co₂P, Zr₂Co, HfCo₂, FeGe, FeSi and Cr₃Si lay about 0.1 to 0.2 eV per atom above measured ones, but those of Pt's alloys with Cr or Fe (CrPt₃, FePt, FePt₃ and Fe₃Pt) lay about as far below.", "A non-collinear magnetic order, of which none was calculated, may be lower.", "r²SCAN can give a metal moments that are too large, or that the real one lacks, and can choose the wrong order."], "caution": "Some of these results are doubtful; see the notes after them.", "structure": {"cell": {"a": 3.575, "b": 6.584, "c": 5.786}, "sites": [["Cr", "2a", 0, 0.0731, 0], ["Fe", "2b", 0.5, 0.1923, 0.3306], ["Fe", "2b", 0.5, 0.4162, 0.9496], ["Co", "2a", 0, 0.3141, 0.6237], ["P", "2a", 0, 0.3767, 0.2475], ["P", "2b", 0.5, 0.1274, 0.7072]], "relaxed_in": "r²SCAN", "before_relaxation": {"source": "a calculated one, made by putting other elements into a structure from the Materials Project or the Crystallography Open Database and relaxing it with the learned potential PET-OMat", "space_group": "Pmc2_1", "cell": {"a": 3.546, "b": 6.561, "c": 5.76}, "sites": [["Cr", "2a", 0, 0.0785, 0], ["Fe", "2b", 0.5, 0.1893, 0.3273], ["Fe", "2b", 0.5, 0.415, 0.9393], ["Co", "2a", 0, 0.3159, 0.6145], ["P", "2a", 0, 0.3729, 0.2351], ["P", "2b", 0.5, 0.1276, 0.7059]]}}, "values": {"formation_energy_eV_per_atom": -0.431, "energy_above_hull_meV_per_atom": 40, "cohesive_energy_eV_per_atom": 4.48, "band_gap_eV": 0.0, "states_at_fermi_level_per_eV_per_atom": 0.43, "unenhanced_sommerfeld_coefficient_mJ_per_K2_per_mol_of_atoms": 1.01, "density_g_per_cm3": 6.94, "volume_Å3_per_atom": 11.35, "magnetic_order": "antiferromagnetic", "kind_of_order_is_decided_in_this_method": true, "net_moment_μB_per_formula_unit": 0.0, "dimensions_of_bonding": 3, "is_polar": true, "nearest_neighbours_Å": {"Co–P": 2.16, "Fe–P": 2.21, "Cr–P": 2.46}, "neighbours": {"Cr": "5 P (1 at 2.46, 2 at 2.49 and 2 at 2.52 Å), 2 Co at 2.65 and 2.69 Å, 6 Fe (2 at 2.69, 2 at 2.73 and 2 at 2.90 Å) and 2 Cr at 3.05 Å [1 more P at 3.30 Å]", "Fe1": "4 P (2 at 2.21 and 2 at 2.22 Å), 2 Co at 2.59 Å, 2 Fe at 2.65 and 2.67 Å and 4 Cr (2 at 2.69 and 2 at 2.73 Å) [FeP₄ tetrahedron, angles 98 to 117°]", "Fe2": "5 P (1 at 2.36, 2 at 2.50 and 2 at 2.53 Å), 2 Fe at 2.65 and 2.67 Å, 4 Co (2 at 2.68 and 2 at 2.71 Å) and 2 Cr at 2.90 Å", "Co": "4 P (1 at 2.16 and 3 at 2.22 Å), 6 Fe (2 at 2.59, 2 at 2.68 and 2 at 2.71 Å) and 2 Cr at 2.65 and 2.69 Å [CoP₄ tetrahedron, angles 99 to 117°]", "P1": "2 Co at 2.16 and 2.22 Å, 6 Fe (2 at 2.21, 2 at 2.50 and 2 at 2.53 Å) and 1 Cr at 2.46 Å", "P2": "3 Fe (2 at 2.22 and 1 at 2.36 Å), 2 Co at 2.22 Å and 4 Cr (2 at 2.49 and 2 at 2.52 Å)"}, "shortest_distances_of_other_pairs_Å": {"Co–Co": 3.58}, "lowest_mixture_of_other_formulas": [{"formula": "FeCoP", "space_group": "Pnma", "share_of_atoms": 0.5, "formation_energy_eV_per_atom": -0.432, "structure_is_from": "the Materials Project"}, {"formula": "CrFeP", "space_group": "Pnma", "share_of_atoms": 0.5, "formation_energy_eV_per_atom": -0.511, "structure_is_from": "the Materials Project"}], "energy_above_that_mixture_meV_per_atom": 40}, "notes_on_the_results": {"notes": ["Through its 5 P, Cr shares edges with 4 Cr, 6 Fe and 2 Co, and corners with 4 Cr (Cr–P–Cr 139°), 6 Fe and 6 Co. Through its 4 P, Fe1 shares edges with 4 Cr, 2 Fe and 2 Co, and corners with 2 Cr, 10 Fe (Fe–P–Fe 108 to 142°) and 4 Co. Through its 5 P, Fe2 shares edges with 2 Cr, 6 Fe and 4 Co, and corners with 4 Cr, 10 Fe (Fe–P–Fe 115 to 142°) and 2 Co. Through its 4 P, Co shares edges with 2 Cr and 6 Fe, and corners with 6 Cr, 6 Fe and 4 Co (Co–P–Co 107 to 120°).", "The formation energy is relative to antiferromagnetic bcc Cr, ferromagnetic bcc Fe, ferromagnetic fcc Co (lower in r²SCAN than its usual form) and black P (measured enthalpies usually start from red P or else from white P, which lies higher).", "In its magnetic order, a distortion strains the crystal by up to 0.4% and shifts atoms by up to 0.03 Å, which is averaged out in the structure that is given."]}, "run_times": {"relaxation_and_ground_state": ["The learned potential PET-OMat, first guess at the structure, which DFT may not use (12 atoms): 9 s on 4 vCPUs (AMD EPYC).", "r²SCAN single point, 10 runs (12 atoms): from 23 s (320 k-points, light settings) to 62 s (320 k-points, spin-polarised, light settings) on 4 vCPUs (AMD EPYC), summing to 7.0 min.", "r²SCAN single point, 42 runs (spin-polarised): from 12 s (12 atoms, 320 k-points, light settings) to 59 s (24 atoms, 336 k-points) on 16 vCPUs (AMD EPYC), summing to 19 min.", "r²SCAN relaxation, 5 runs (spin-polarised): from 27 s (12 atoms, 280 k-points, 6 steps) to 75 s (24 atoms, 160 k-points, 11 steps) on 16 vCPUs (AMD EPYC), summing to 4.0 min.", "r²SCAN single point with band energies (24 atoms, 336 k-points, bands at 286 k-points, spin-polarised): 3.0 min on 16 vCPUs (AMD EPYC).", "Together these used 7.3 vCPU-hours."]}}